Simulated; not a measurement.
{"formula": "YZr5Zn6", "space_group": "Immm", "property": "optical response and colour of a metal", "method": {"name": "r²SCAN", "program": "dft", "known_error": "In our tests on 21 metals, its reflectance near 633 nm missed the measured one by 4 percentage points in the median, but by 19 to 28 in copper, TiN and AuAl₂, and in an earlier test by 38 in VN."}, "notes": ["The spectrum is that of independent particles, without local fields or spin–orbit coupling. The free electrons' damping isn't calculated, but taken as 0.1 eV. The transitions between bands are smeared by 0.1 eV, and their lifetimes, which would smooth peaks and dips, are left out.", "A reflectance is a flat surface's at normal incidence, and the colour is that of its mirror reflection in daylight. They and ε are means over polarisations. The film is free-standing and has that mean ε, and the sunlight is AM1.5G. The sphere is far smaller than the wavelength, and a value for a range is a mean over photon energy. The dip is the lowest clear local minimum from 390 to 750 nm, and its place is only rough.", "The lowest plasmon is taken as the first energy at which ε₁ rises through zero with an ε₂ under 2, or under 5 if that zero is sharp. The strongest peak of energy loss can lie far higher. Over 8 eV ε₁ often grazes zero, so the plasmon can be many eV wide, and another zero could have counted. Its energy hasn't been tested against measurement."], "structure": {"cell": {"a": 4.751, "b": 6.711, "c": 14.256}, "sites": [["Y", "2a", 0, 0, 0], ["Zr", "2d", 0.5, 0, 0.5], ["Zr", "4i", 0, 0, 0.3325], ["Zr", "4j", 0.5, 0, 0.1662], ["Zn", "4h", 0, 0.2389, 0.5], ["Zn", "8l", 0, 0.2554, 0.1696]], "relaxed_in": "r²SCAN", "starting_structure": "a calculated one from the Alexandria database"}, "values": {"unscreened_plasma_energy_of_free_electrons_eV": 2.63, "least_unscreened_plasma_energy_over_polarisations_eV": 2.46, "polarisation_of_plasmon_and_onset": "along a", "lowest_plasmon_eV": 14.85, "interband_onset_eV": null, "reflectance_percent": {"450 nm": 52, "550 nm": 54, "633 nm": 55, "650 nm": 55}, "permittivity_at_633_nm": {"ε1": 4.6, "ε2": 26}, "dip_in_reflectance": {"wavelength_nm": 700, "reflectance_percent": 52}, "interband_ε2": {"0.5 eV": 30, "0.75 eV": 35, "1 eV": 29, "1.25 eV": 25, "1.5 eV": 26, "2 eV": 26, "3 eV": 15, "5 eV": 6.3}, "colour_CIELAB": {"L*": 79, "a*": 1, "b*": 2, "C*": 2}, "sunlight_absorbed_by_an_opaque_piece_percent": 46, "daylight_through_a_10_nm_film_percent": 20, "width_of_hyperbolic_range_eV": 0.0, "absorption_of_a_small_sphere_in_water_um2_per_um3": {"400 to 700 nm": 14, "700 to 1350 nm": 4.5}, "mean_interband_ε2_from_800_to_2500_nm": 29}, "ground_state": {"method": "r²SCAN", "program": "dft", "energy_above_hull_meV_per_atom": 32, "magnetic_order": "none"}, "notes_on_the_results": {"notes": ["The free electrons' plasma energy is 2.63 eV (2.8 along a, 2.6 along b and 2.5 along c). The plasmon is given for light polarised along a, where the crystal conducts best. That polarisation's ε₁ first rises through zero at 0.41 eV, but with an ε₂ of 35 that is too damped to count as a plasmon. The lowest zero that is sharp, or has little loss, is the plasmon at 14.85 eV.", "Up to 8 eV, the mean ε₂ of the transitions between bands has local peaks of 35 at 0.7 eV and 8.8 at 7.5 eV. For light polarised along a, the ε₂ of the transitions between bands is already over 1 at 0.3 eV, the lowest energy that is looked at, so no onset is given. A clear window, in which it stays under 1 just above the plasmon, is looked for only where the plasmon lies under 5 eV.", "The absorption of a small sphere of it in water has no strong, clear peak between 0.5 and 5 eV, but rises to 78 μm² per μm³ by 5 eV. The sphere's plasmon needs ε₁ near −3.5 and a small ε₂.", "From 2.33 eV to 2.67 eV, ε₁ is negative for one polarisation and positive for another, and that is the widest of several such stretches. But to count as hyperbolic it has to be larger in size than ε₂ in both, and no such range is 0.05 eV wide. Within that stretch it comes nearest at 2.43 eV, where ε is −0.75 + 20i along a, −0.45 + 20i along b and 0.67 + 18i along c."]}, "run_times": {"this_property": ["r²SCAN single point with independent-particle optics (12 atoms, 243 k-points, 170 bands, k·p interpolation between the k-points): 77 s on 4 vCPUs (AMD EPYC)."]}}